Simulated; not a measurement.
{"formula": "Mg4P6N12S", "space_group": "I-43m", "property": "point defect", "of": {"defect": "Tb on Mg's site"}, "method": {"name": "HSE06 supercell at one k-point, with the atoms held where r²SCAN left them after a search in PBEsol, and corrected for its size, with the 4f electrons of Tb held in the core, as many as Tb³⁺ has", "program": "VASP 6.6.1, with our DFT code for the band gap and the permittivities, and pydefect 0.10.1 for the correction", "known_error": "This sort of defect wasn't checked systematically, but donors' levels deeper than 0.1 eV were 0.3 eV from measured ones on average, and anion vacancies' 0.5 eV; any level at which the 4f shell of Tb gains or loses an electron is missing, and so is any charge that needs one."}, "notes": ["The 4f electrons of Tb are held in the core, so any band edge, level or trapping that they would bring is left out.", "Only the nearest neighbours are listed, so longer bonds may be left out.", "The remaining notes are on the crystal's structure and ground state.", "The gap in r²SCAN is typically 20 to 30% too narrow, by our tests."], "caution": "Some of these results are doubtful; see the notes after them.", "structure": {"cell": {"a": 8.285}, "sites": [["Mg", "8c", 0.1713, 0.1713, 0.1713], ["P", "12d", 0.25, 0.5, 0], ["N", "24g", 0.1428, 0.1428, 0.4173], ["S", "2a", 0, 0, 0]], "relaxed_in": "r²SCAN", "starting_structure": "a measured one from the Crystallography Open Database"}, "values": {"host_band_gap_eV": 6.35, "stable_charges": null, "transition_levels": [{"charges": "+1/0", "above_valence_band_eV": 5.28, "below_conduction_band_eV": 1.07}, {"charges": "0/-3", "above_valence_band_eV": null, "below_conduction_band_eV": null}]}, "ground_state": {"method": "r²SCAN", "program": "our DFT code", "energy_above_hull_meV_per_atom": 0, "magnetic_order": "none"}, "notes_on_the_results": {"notes": ["Charges from +1 to −3 were calculated, in a supercell of 92 atoms whose images lie 11.7 Å apart. There, at one mean-value k-point, away from Γ, VASP relaxed 23 defect structures with PBEsol, and then, with r²SCAN, the best at each charge that the defect held. A relaxation stops, often at its first step in the second functional, once it is predicted to gain under 4 meV more in the first or 8 meV in the second, and that gain is counted. One that runs out of steps may have up to 50 meV left. The size correction (after Kumagai and Oba) uses a static permittivity of 7.4.", "VASP then ran HSE06 on five of the defect's structures and on the perfect cell, with the atoms held. Those are the states that were stable in r²SCAN or might become so, and the hybrid hasn't tested any other charge. The valence-band top is the perfect cell's highest level, moved by r²SCAN's step from its k-point to the true top, and the gap of 6.4 eV is HSE06's by our DFT code.", "The study in r²SCAN has these doubts. The closed shell at a charge of −1 came out unstable beside a stable open one, from whose structure it wasn't started. So a lower form or spin of it may have been missed, and its energy and levels aren't settled. The hybrid ran only on its structures, so a level beside a charge of −1 isn't settled here either.", "As the Fermi level rises through the gap, the defect's charge seems to go from +1 to 0, then −3. (+1/0) lies 5.28 eV above the valence-band top and 1.07 eV below the conduction-band bottom. (0/−3) isn't settled, and came out 5.45 eV above the valence-band top and 0.90 eV below the conduction-band bottom. It takes more than one electron at once (negative U), and there the charge −1 lies 0.11 eV higher and −2 lies 0.66 eV higher.", "Counting from the valence-band top, the study from r²SCAN's energies, in the same gap, has (+1/0) at 5.27 eV; (0/−3) at 5.44 eV. Not all of that study's levels are settled.", "At a charge of +1, it has 3 N at 2.23 Å and 1 S at 2.63 Å, where Mg had 3 N at 2.07 Å and 1 S at 2.46 Å. At a charge of 0, with one unpaired electron and 77% of the atoms' spin on one Tb, it has 3 N at 2.31 to 2.34 Å and 1 S at 2.62 Å, where Mg had 3 N at 2.07 Å and 1 S at 2.46 Å, and lies 0.4 Å off the site. At a charge of −3, it has 3 N at 2.34 Å, 2 P at 2.49 to 2.75 Å and 1 S at 2.81 Å, where Mg had 3 N at 2.07 Å and 1 S at 2.46 Å, and lies 0.5 Å off the site, and one N atom has moved 1.9 Å off its site.", "HSE06 often makes so wide a gap too narrow, by a few tenths of an eV or, in the widest, by over 2 eV, so levels may lie further from one edge or both than is given, and one just inside the true gap may be missed."]}, "run_times": {"this_property": ["Our DFT code, r²SCAN single point (23 atoms, 32 k-points): 11 s on 4 vCPUs (AMD EPYC).", "Our DFT code, HSE06 single point with band energies (23 atoms, 3×3×3 k-mesh, bands at 2 k-points): 33 s on 16 vCPUs (AMD EPYC).", "Our DFT code, r²SCAN single point with band energies (23 atoms, 4×4×4 k-mesh, bands at 4 k-points): 13 s on 4 vCPUs (AMD EPYC).", "Our DFT code, r²SCAN DFPT Γ-point phonons, permittivity and Born charges with their ground state (23 atoms, 32 k-points, further k-points of its own for the field's response): 92 s on 16 vCPUs (Intel Xeon).", "pydefect, finite-size charge corrections, 28 runs: 2 to 3 s each on 4 vCPUs, summing to 61 s.", "Its runs, timed or not, include those on the perfect crystal, and the semilocal search for the defect's structures."]}}